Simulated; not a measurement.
{"series": "SiCl2I2*, on the clean faces of conductors", "what_changes": "the face", "about": "These values are gathered from the members' own records, and the series may have further members that aren't given here. A pair of members is compared in the methods that have both. The methods disagree on it if two put it in opposite orders, each by more than any stated margin, and it's otherwise too close to tell if one is within that margin. Signs are counted likewise. A percentage is null where the mean size is within the margin. Agreement between methods doesn't show that they're right.", "quantities": [{"quantity": "the energy of SiCl2I2(g) → SiCl2I2*, in eV", "methods_and_checks": ["Plane-wave PAW DFT. rev-vdW-DF2 made the structures and vibrations, from starts that learned potentials proposed, and r²SCAN+rVV10, optB88-vdW and RPBE are single points on those structures. optB88-vdW is close kin to rev-vdW-DF2, so their agreement shows little, and RPBE has no dispersion, so it binds large fragments too weakly. A star marks what is adsorbed. Each fragment is alone in its cell on a clean face, where a film that grows is crowded and rough. Energies are electronic, with no zero-point energy unless they say so. Against 9 binding energies of H, O and small molecules on Ru, Rh and Ir, derived from measurements, the mean absolute error was 0.33 eV (29% of the mean size) in rev-vdW-DF2, 0.49 (43%) in r²SCAN+rVV10, 0.33 (29%) in optB88-vdW and 0.29 (25%) in RPBE. In rev-vdW-DF2, all of them were too strong. RPBE's error is mostly that of NH₃ and two alkanes, which it binds too weakly or not at all. In rev-vdW-DF2, 7 differences between them of over 0.2 eV (0.61 on average) were 25% off, and 100% had the right sign. So rev-vdW-DF2 missed our pass mark (0.2 eV and 25%, with differences under 50% off and 85% right in sign). Trends between faces are barely tested. No measured case had a halogen, a precursor or a large ligand, or was on Mo or a compound."], "members": [{"member": "C49-TiSi₂(021)", "rev-vdW-DF2": -0.62, "r²SCAN+rVV10": -0.49, "optB88-vdW": -0.69, "RPBE": 0.37}, {"member": "C54-TiSi₂(111)", "rev-vdW-DF2": -0.61, "r²SCAN+rVV10": -0.58, "optB88-vdW": -0.69, "RPBE": 0.4}, {"member": "C54-TiSi₂(131)", "note": "In DFT 1 of its 3 starts didn't stay whole, and the lowest of those became SiCl2I* + I*, so this minimum may be a high and short-lived one, whose energy is no guide to how strongly the face binds it.", "rev-vdW-DF2": -2.67, "r²SCAN+rVV10": -2.53, "optB88-vdW": -2.64, "RPBE": -1.0}, {"member": "CoSi(100)", "rev-vdW-DF2": -1.45, "r²SCAN+rVV10": -1.59, "optB88-vdW": -1.49, "RPBE": -0.2}, {"member": "CoSi₂(110)", "rev-vdW-DF2": -1.0, "r²SCAN+rVV10": -1.07, "optB88-vdW": -1.07, "RPBE": 0.08}, {"member": "CoSi₂(111)", "rev-vdW-DF2": -0.58, "r²SCAN+rVV10": -0.59, "optB88-vdW": -0.7, "RPBE": 0.29}, {"member": "CsCl-type RuSi(110)", "note": "In DFT 1 of its 5 starts didn't stay whole, and the lowest of those became SiCl2I* + I*, so this minimum may be a high and short-lived one, whose energy is no guide to how strongly the face binds it.", "rev-vdW-DF2": -1.09, "r²SCAN+rVV10": -1.16, "optB88-vdW": -1.09, "RPBE": 0.2}, {"member": "HfSi(210)", "note": "It has a pose 0.23 eV lower in rev-vdW-DF2 that counts as broken, though its Si–I distance is only 3.21 Å, so its energy depends on where a bond is taken to end. In DFT 3 of its 6 starts didn't stay whole, and the lowest of those became SiClI2* + Cl*, so this minimum may be a high and short-lived one, whose energy is no guide to how strongly the face binds it.", "rev-vdW-DF2": -2.32, "r²SCAN+rVV10": -2.21, "optB88-vdW": -2.41, "RPBE": -0.87}, {"member": "IrSi(011)", "rev-vdW-DF2": -0.83, "r²SCAN+rVV10": -0.88, "optB88-vdW": -0.88, "RPBE": 0.29}, {"member": "MnP-type RhSi(011)", "rev-vdW-DF2": -0.88, "r²SCAN+rVV10": -0.89, "RPBE": 0.24}, {"member": "Mo₃Si(110)", "rev-vdW-DF2": -2.15, "r²SCAN+rVV10": -2.05, "optB88-vdW": -2.16, "RPBE": -0.61}, {"member": "Mo₅Si₃(110)", "rev-vdW-DF2": -0.77, "r²SCAN+rVV10": -0.75, "optB88-vdW": -0.83, "RPBE": 0.39}, {"member": "NbSi₂(10-12)", "rev-vdW-DF2": -0.69, "r²SCAN+rVV10": -0.69, "optB88-vdW": -0.75, "RPBE": 0.33}, {"member": "NiSi(010)", "rev-vdW-DF2": -0.86, "r²SCAN+rVV10": -0.9, "optB88-vdW": -0.89, "RPBE": 0.32}, {"member": "NiSi(111)", "rev-vdW-DF2": -0.68, "r²SCAN+rVV10": -0.73, "optB88-vdW": -0.78, "RPBE": 0.27}, {"member": "NiSi₂(111)", "rev-vdW-DF2": -0.6, "r²SCAN+rVV10": -0.61, "optB88-vdW": -0.73, "RPBE": 0.3}, {"member": "PtSi(011)", "note": "It has a pose 0.93 eV lower in rev-vdW-DF2 that counts as broken, though its Si–I distance is only 3.17 Å, so its energy depends on where a bond is taken to end. In DFT 1 of its 6 starts didn't stay whole, and the lowest of those became SiCl2I* + I*, so this minimum may be a high and short-lived one, whose energy is no guide to how strongly the face binds it.", "rev-vdW-DF2": -0.59, "r²SCAN+rVV10": -0.64, "optB88-vdW": -0.71, "RPBE": 0.3}, {"member": "TaSi₂(10-12)", "rev-vdW-DF2": -0.6, "r²SCAN+rVV10": -0.57, "optB88-vdW": -0.65, "RPBE": 0.39}, {"member": "TiSi(210)", "note": "In DFT 4 of its 5 starts didn't stay whole, and the lowest of those became SiCl2* + 2 I*, so this minimum may be a high and short-lived one, whose energy is no guide to how strongly the face binds it.", "rev-vdW-DF2": -2.09, "r²SCAN+rVV10": -1.94, "optB88-vdW": -2.13, "RPBE": -0.5}, {"member": "ZrSi₂(021)", "rev-vdW-DF2": -0.77, "r²SCAN+rVV10": -0.62, "optB88-vdW": -0.79, "RPBE": 0.49}, {"member": "hexagonal MoSi₂(10-11)", "rev-vdW-DF2": -0.65, "r²SCAN+rVV10": -0.65, "optB88-vdW": -0.77, "RPBE": 0.29}, {"member": "tetragonal MoSi₂(110)", "rev-vdW-DF2": -2.78, "r²SCAN+rVV10": -2.63, "optB88-vdW": -2.79, "RPBE": -1.15}, {"member": "tetragonal MoSi₂(112)", "r²SCAN+rVV10": -0.75, "optB88-vdW": -1.07, "RPBE": 0.25}, {"member": "tetragonal WSi₂(112)", "r²SCAN+rVV10": -1.61, "optB88-vdW": -1.78, "RPBE": -0.47}, {"member": "δ-Ni₂Si(100)", "note": "In DFT 1 of its 5 starts didn't stay whole, and the lowest of those became SiCl2I* + I*, so this minimum may be a high and short-lived one, whose energy is no guide to how strongly the face binds it.", "rev-vdW-DF2": -1.69, "r²SCAN+rVV10": -1.88, "optB88-vdW": -1.73, "RPBE": -0.51}]}]}